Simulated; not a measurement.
{"formula": "VIr2Al8", "space_group": "Immm", "property": "relaxed structure and formation energy", "method": {"name": "r²SCAN", "program": "dft", "known_error": "On alloys and other crystals with few anions or none in our tests, it missed measured formation enthalpies by 0.05 eV per atom and volumes by 1.5% on average. Its competing phases and elements may have used one too. Put on one zero, their energies agreed within 0.13 meV per atom in nine of ten, but about one magnetic run in fifty ended in another state."}, "notes": ["A learned potential took the relaxation's first steps, and DFT finished it. No distortion of lower symmetry was looked for, except any that an order of spins or orbitals brings, so the crystal may be unstable against one.", "The values with spin–orbit coupling rest on a further run, with no atom moved. All the others leave it out.", "The hull is built from a list of measured and predicted phases of these elements, in the same method. Most of those were relaxed by a learned potential and then loosely by DFT, which in a few left the potential's cell as it was.", "In our tests the cohesive energies of 22 transition metals missed by 0.4 eV per atom on average, and a compound carries its elements' errors in proportion.", "The states at the Fermi level are averaged over about 0.1 eV.", "A label such as Al1 counts that element's sites, in the structure's order.", "The formation energy is relative to bcc V, fcc Ir and fcc Al.", "Our list of phases has no other structure of this formula, so none was compared."], "structure": {"cell": {"a": 3.962, "b": 7.46, "c": 11.116}, "sites": [["V", "2a", 0, 0, 0], ["Ir", "4i", 0, 0, 0.3001], ["Al", "4h", 0, 0.1901, 0.5], ["Al", "4j", 0.5, 0, 0.1522], ["Al", "8l", 0, 0.2762, 0.1585]], "relaxed_in": "r²SCAN", "before_relaxation": {"source": "a calculated one from the Alexandria database", "space_group": "Immm", "cell": {"a": 3.977, "b": 7.522, "c": 11.21}, "sites": [["V", "2a", 0, 0, 0], ["Ir", "4i", 0, 0, 0.3006], ["Al", "4h", 0, 0.19, 0.5], ["Al", "4j", 0.5, 0, 0.1521], ["Al", "8l", 0, 0.2756, 0.1582]]}}, "values": {"formation_energy_eV_per_atom": -0.63, "energy_above_hull_meV_per_atom": 10, "cohesive_energy_eV_per_atom": 4.96, "band_gap_eV": 0.0, "states_at_fermi_level_per_eV_per_atom": 0.14, "unenhanced_sommerfeld_coefficient_mJ_per_K2_per_mol_of_atoms": 0.34, "density_g_per_cm3": 6.58, "volume_Å3_per_atom": 14.93, "magnetic_order": "none", "formation_energy_with_spin_orbit_eV_per_atom": -0.623, "band_gap_with_spin_orbit_eV": 0.0, "states_at_fermi_level_with_spin_orbit_per_eV_per_atom": 0.14, "dimensions_of_bonding": 3, "is_polar": false, "nearest_neighbours_Å": {"Ir–Al": 2.57, "V–Al": 2.61}, "neighbours": {"V": "12 Al (4 at 2.61, 4 at 2.71 and 4 at 3.04 Å)", "Ir": "10 Al at 2.57 to 2.64 Å", "Al1": "2 Ir at 2.64 Å, 7 Al (4 at 2.66, 1 at 2.84 and 2 at 2.86 Å) and 2 V at 3.04 Å", "Al2": "2 Ir at 2.57 Å, 2 V at 2.61 Å and 8 Al (2 at 2.69 and 6 at 2.86 Å) [distorted cuboctahedron]", "Al3": "3 Ir (1 at 2.59 and 2 at 2.63 Å), 7 Al at 2.66 to 2.87 Å and 1 V at 2.71 Å"}, "shortest_distances_of_other_pairs_Å": {"V–Ir": 3.34, "V–V": 3.96, "Ir–Ir": 3.96}, "lowest_mixture_of_other_formulas": [{"formula": "Ir2Al5", "space_group": "P6_3/mmc", "share_of_atoms": 0.636, "formation_energy_eV_per_atom": -0.814, "structure_is_by_analogy": true}, {"formula": "VAl3", "space_group": "I4/mmm", "share_of_atoms": 0.364, "formation_energy_eV_per_atom": -0.336, "structure_is_from": "the Materials Project"}], "energy_above_that_mixture_meV_per_atom": 10}, "notes_on_the_results": {"notes": ["The relaxed crystal is itself among the listed phases, one from Alexandria.", "No lower state came from starting with parallel or opposed spins."]}, "run_times": {"relaxation_and_ground_state": ["The learned potential PET-OMat, first guess at the structure, which DFT may not use (11 atoms): 8 s on 4 vCPUs (Intel Xeon).", "r²SCAN single point, 5 runs (11 atoms): from 10 s (300 k-points, light settings) to 20 s (540 k-points) on 4 vCPUs (AMD EPYC), summing to 66 s.", "r²SCAN single point, 6 runs (spin-polarised, light settings): from 7 s (11 atoms, 288 k-points) to 18 s (22 atoms, 160 k-points) on 16 vCPUs (AMD EPYC), summing to 83 s.", "r²SCAN relaxation (11 atoms, 288 k-points, 6 steps): 11 s on 16 vCPUs (AMD EPYC).", "r²SCAN single point with band energies (11 atoms, 288 k-points, bands at 233 k-points): 12 s on 16 vCPUs (AMD EPYC).", "r²SCAN single point with density of states (11 atoms, 135 k-points, 1,080-point k-mesh for the density of states): 10 s on 16 vCPUs (AMD EPYC).", "r²SCAN+SOC single point with density of states (11 atoms, 135 k-points, 1,080-point k-mesh for the density of states): 24 s on 16 vCPUs (AMD EPYC).", "Together these used 42 vCPU-minutes."]}}